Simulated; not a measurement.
{"formula": "La2Rh2Al", "space_group": "C2/c", "property": "electric field gradients and quadrupole couplings", "method": {"name": "r²SCAN", "program": "dft", "known_error": "In our tests on 74 crystals, 83 quadrupole couplings of various elements lay typically 10% from the measured ones, and within 25% four times in five, though small ones can be far off."}, "notes": ["The gradients are for atoms at rest. Vzz is the tensor's principal value of largest size. A coupling is the size of eQVzz/h, for the isotope's tabulated quadrupole moment Q (Stone, IAEA, INDC(NDS)-0833, 2021)."], "caution": "Some of these results are doubtful; see the notes after them.", "structure": {"cell": {"a": 10.253, "b": 5.79, "c": 7.784, "beta": 105.48}, "sites": [["La", "8f", 0.1476, 0.1472, 0.1509], ["Rh", "8f", 0.1293, 0.3657, 0.5097], ["Al", "4e", 0, 0.622, 0.25]], "relaxed_in": "r²SCAN", "starting_structure": "a calculated one from the Alexandria database"}, "values": {"sites": {"La": {"Vzz_1e21_V_per_m2": -10.9, "asymmetry": 0.85, "isotope": "139La", "quadrupole_coupling_size_MHz": 54.1, "highest_NQR_line_MHz": 10.7}, "Rh": {"Vzz_1e21_V_per_m2": 13.6, "asymmetry": 0.69}, "Al": {"Vzz_1e21_V_per_m2": -1.69, "asymmetry": 0.42, "Vzz_axis": "at 14° to its shortest bond (to Rh)", "isotope": "27Al", "quadrupole_coupling_size_MHz": 5.97, "highest_NQR_line_MHz": 1.74}}}, "ground_state": {"method": "r²SCAN", "program": "dft", "energy_above_hull_meV_per_atom": 2, "magnetic_order": "none"}, "notes_on_the_results": {"notes": ["By Löwdin's projections, Al's p orbital along the axis of Vzz holds 0.75 electrons, and the two across it 0.72 each on average. These counts move charge from anions to cations, so they compare only between sites with like neighbours, and to about 0.03 electron. In our tests an imbalance of under 0.2 electron followed the gradient poorly.", "At La and Rh, a coarser mesh of k-points may change the gradient by up to a quarter, or by 0.04 × 10²¹ V/m² where it is small.", "Where the asymmetry is near 1, Vzz's sign and axis say little."]}, "run_times": {"this_property": ["r²SCAN single point with electric field gradients, 2 runs (10 atoms): 22 s (810 k-points) and 48 s (1,764 k-points) on 16 vCPUs (AMD EPYC).", "r²SCAN single point (10 atoms, 400 k-points): 16 s on 16 vCPUs (AMD EPYC).", "Together these used 23 vCPU-minutes."]}}